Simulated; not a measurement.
{"formula": "NaTl2Rh3F12", "space_group": "R-3m", "property": "effective masses", "method": {"name": "r²SCAN without spin–orbit coupling or phonons, as the bare bands' conductivity masses, averaged over each edge's carriers at 300 K", "program": "The DFT code and BoltzTraP2 26.3.1"}, "notes": ["A carrier's mass is the harmonic mean over directions.", "The distance to the next band is the least at one k-point, among the states within 0.1 eV of the edge.", "Spin–orbit coupling on its heavy atoms can change the masses markedly.", "Values are capped at 50 mₑ. A heavier mass is only rough, and the interpolation's noise can make it far too light.", "Coordinates of k are in the reciprocal axes of the conventional cell.", "The remaining notes are on the crystal's structure and ground state.", "In our tests on compounds of Rh, Ir, Pd, Pt or Au with oxygen or a halogen, the gap in r²SCAN was typically 30 to 50% narrower than HSE06's, which may itself be too wide."], "caution": "Some of these results are doubtful; see the notes after them.", "values": {"electron_mass_mₑ": 3.9, "electron_masses_by_direction_mₑ": {"in the ab plane": 2.7, "along c": "over 50"}, "electron_density_of_states_mass_mₑ": 9.2, "effective_density_of_conduction_states_at_300_K_per_cm3": 7e+20, "conduction_bottom_at": "Γ", "distance_to_the_next_conduction_band_eV": 0.0, "hole_mass_mₑ": 8.3, "hole_masses_by_direction_mₑ": {"in the ab plane": 6.3, "along c": 23}, "hole_density_of_states_mass_mₑ": 15, "effective_density_of_valence_states_at_300_K_per_cm3": 1.4e+21, "valence_top_at": "zone-boundary point k = (0.5, 0, 0.5)", "distance_to_the_next_valence_band_eV": 0.0}, "structure": {"cell": {"a": 7.362, "c": 17.876}, "sites": [["Na", "3a", 0, 0, 0], ["Tl", "6c", 0, 0, 0.3705], ["Rh", "9d", 0.5, 0, 0.5], ["F", "18h", 0.1366, 0.8634, 0.1531], ["F", "18h", 0.1571, 0.8429, 0.7234]], "relaxed_in": "r²SCAN", "starting_structure": "a calculated one from the Alexandria database"}, "ground_state": {"method": "r²SCAN", "program": "dft", "energy_above_hull_meV_per_atom": 29, "magnetic_order": "none"}, "notes_on_the_results": {"notes": ["Electrons, whose edge lies at Γ: 2.66 mₑ in the ab plane and 81 along c, with a harmonic mean of 3.93. Their density-of-states mass, with all bands and valleys, is 9.22 mₑ. Two bands meet at the edge, to within 5 meV.", "The gap of these bands, 1.51 eV, is well under HSE06's with spin–orbit coupling, 3.14, but HSE06 can overstate the gaps of such compounds, so either may be the nearer."], "on_the_method": {"known_error": "We have no test on bands as narrow as its electrons' and holes', whose masses depend strongly on the functional, and whose real carriers often hop as small polarons."}}, "run_times": {"this_property": ["r²SCAN single point with band energies, 2 runs (18 atoms, 50 k-points): 9 s (bands at 1 k-point) and 15 s (bands at 32 k-points) on 4 vCPUs (Intel Xeon).", "r²SCAN single point with band energies, 4 runs (18 atoms, 50 k-points): from 26 s (bands at 320 k-points) to 35 s (bands at 267 k-points) on 16 vCPUs (Intel Xeon), summing to 2.0 min.", "BoltzTraP2, band interpolation and Boltzmann transport (18 atoms, 7 bands, 456 irreducible k-points): 4 s on 4 vCPUs (AMD EPYC).", "Together these used 34 vCPU-minutes."]}}